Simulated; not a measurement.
{"formula": "LiGaAs2O7", "space_group": "C2", "property": "large polarons", "method": {"name": "r²SCAN, by Fröhlich's model and Feynman's solution of it, from the band masses, the Born charges and the vibrations at Γ", "program": "dft", "known_error": "In our tests on six simple semiconductors and halides, the electrons' coupling lay within 20% of the value that follows from measurements in five (listed by Devreese, arXiv:cond-mat/0004497) and was half of it in CuCl (whose measured phonon we took from memory), and holes, edges of d or f bands and compounds of Pb, Bi or Po weren't tested."}, "notes": ["Spin–orbit coupling is left out. Where an edge is made of the levels of As, other than s levels, it can change that carrier's mass severalfold, and the other values change with the mass.", "Masses are in electron masses, at the polar phonons' energy from each band edge, and α is the Fröhlich coupling. The model leaves out short-range forces, which can trap a carrier whatever its α.", "Here k is in the reciprocal vectors of the cell that is given.", "The remaining notes are on the crystal's structure and ground state.", "The gap in r²SCAN is typically 20 to 30% too narrow, by our tests."], "caution": "Some of these results are doubtful; see the notes after them.", "values": {"electron_frohlich_coupling": 3.0, "electron_polaron_binding_meV": 139, "electron_polaron_mass_m_e": 0.73, "hole_frohlich_coupling": 10.5, "hole_polaron_binding_meV": null, "hole_polaron_mass_m_e": null, "mean_longitudinal_polar_phonon_meV": 44}, "structure": {"cell": {"a": 6.654, "b": 8.191, "c": 4.703, "beta": 104.17}, "sites": [["Li", "2a", 0, 0, 0], ["Ga", "2a", 0, 0.3752, 0], ["As", "4c", 0.2151, 0.7152, 0.4065], ["O", "2b", 0, 0.8014, 0.5], ["O", "4c", 0.1067, 0.1946, 0.2736], ["O", "4c", 0.1631, 0.5308, 0.2633], ["O", "4c", 0.25, 0.3578, 0.8336]], "relaxed_in": "r²SCAN", "starting_structure": "a calculated one from the Materials Project"}, "ground_state": {"method": "r²SCAN", "program": "dft", "energy_above_hull_meV_per_atom": 0, "magnetic_order": "none"}, "notes_on_the_results": {"notes": ["ε∞ is 3.25 and ε₀ is too large to be sure of, and 1/ε∞ − 1/ε₀, as a mean over directions, is 0.245. The longitudinal polar modes that screen most lie between 8 and 122 meV. One mean stands for them only roughly.", "Electrons, at Γ: the conductivity mass is 0.39, and α uses ⟨√m⟩² = 0.39. Summed over the polar modes, α is 3.00, and with a mean phonon of 44 meV the length √(ħ/2mω) is 14.8 Å. The polaron is bound by 139 meV, and its mass is 0.73.", "Holes, at the zone-boundary point k = (0, 0, 0.5): the conductivity mass is 3.9, and α uses ⟨√m⟩² = 4.6. Summed over the polar modes, α is 10.52, and with a mean phonon of 44 meV the length √(ħ/2mω) is 4.3 Å. The polaron is bound by 647 meV, and its mass is 1300. With the band's anisotropy, the coupling is taken to add to the polaron's mass as α = 12.53 would in a round band. By direction and band, the masses run from about 2.1 to 16 or more, so one mass stands for them only roughly. The polaron's binding and mass count as no value, since so strongly coupled a carrier may well trap itself and hop, which a large polaron's model doesn't describe. Another valley at a point near k = (0, 0.01, 0), 0.11 eV further from the gap, is left out.", "The lowest vibration at Γ, at 36 cm⁻¹, is too near zero to tell whether the crystal would distort.", "The stiffness against its softest strain is too small, or too uncertain, to tell whether the structure is mechanically stable."]}, "run_times": {"this_property": ["r²SCAN DFPT Γ-point phonons, permittivity and Born charges with their ground state (11 atoms, 80 k-points, further k-points of its own for the field's response): 22 s on 16 vCPUs (AMD EPYC).", "r²SCAN single point with band energies, 5 runs (11 atoms, 80 k-points): from 9 s (bands at 23 k-points) to 22 s (bands at 105 k-points) on 4 vCPUs (AMD EPYC), summing to 74 s.", "Together these used 11 vCPU-minutes."]}}